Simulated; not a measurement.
{"formula": "TiMn2Co5", "space_group": "I4/mmm", "property": "Bader charges", "method": {"name": "r²SCAN, with Bader's analysis of the density", "program": "our DFT code", "known_error": "In our tests on over 100 crystals, our DFT code's and VASP's mean charges of an element differed by 0.01 e in the median, and by about 0.3 e at most, in perchlorates, where our DFT code's match a calculation with all the electrons."}, "notes": ["Sites are numbered by element in the order of the structure's list, and are given only where an element's atoms differ by 0.05 e or more.", "A Bader charge is not an oxidation state: in a salt it's usually smaller, and in an alloy it also counts how the atoms share the space.", "Our own script averages the atoms' charges, and gives any maximum of the density on a bond between two like atoms of a non-metal or metalloid to those atoms.", "Electrons between the atoms, as in an electride, count as an atom's unless the density has a maximum there.", "The remaining notes are on the crystal's structure and ground state.", "r²SCAN puts the magnetic metals Cr, Fe and Co too low in energy beside many of their compounds, so one that has been made can seem unstable, most of all where that element is among its competing phases.", "r²SCAN can give a metal moments that are too large, or that the real one lacks, and can choose the wrong order."], "structure": {"cell": {"a": 4.075, "c": 11.55}, "sites": [["Ti", "2a", 0, 0, 0], ["Mn", "4e", 0, 0, 0.2528], ["Co", "2b", 0, 0, 0.5], ["Co", "8g", 0, 0.5, 0.1223]], "relaxed_in": "r²SCAN", "starting_structure": "a calculated one from the Alexandria database"}, "values": {"mean_charges_e": {"Ti": 1.36, "Mn": 0.44, "Co": -0.45}, "charges_of_unlike_sites_e": {"Co1": -0.18, "Co2": -0.52}, "mean_basin_volumes_Å3": {"Ti": 9.1, "Mn": 11.2, "Co": 12.9}}, "ground_state": {"method": "r²SCAN", "program": "our DFT code", "energy_above_hull_meV_per_atom": 42, "magnetic_order": "ferrimagnetic"}, "run_times": {"this_property": ["Our DFT code, r²SCAN single point with Bader charges (8 atoms, 864 k-points, spin-polarised): 2.1 min on 4 vCPUs (Intel Xeon)."]}}